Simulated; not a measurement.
{"formula": "CsAg5Te3", "space_group": "P4_2/mnm", "property": "relaxed structure and ground state", "method": {"name": "rVV10", "program": "VASP 6.6.1", "in_general": "The crystal is relaxed with density functional theory in VASP, a plane-wave PAW code, using rVV10, a nonlocal van der Waals functional, with spin. DFT starts from a learned potential's guess (PET-MAD or PET-OMat) where that lies near the starting structure, and from the starting structure too where the guess goes far. A few collinear magnetic orders are tried wherever a moment survives, and the relaxation keeps the starting symmetry unless such an order lowers it. All this is at 0 K, for perfectly ordered crystals, without zero-point energy, spin–orbit coupling or a Hubbard U. VASP gives the energies, forces and stresses, and our own optimiser moves the atoms and the cell, with the stress corrected for the finite cutoff."}, "structure": {"cell": {"a": 14.831, "c": 4.635}, "sites": [["Cs", "4f", 0.1132, 0.1132, 0], ["Ag", "4g", 0.1764, 0.8236, 0], ["Ag", "8i", 0.0154, 0.3976, 0], ["Ag", "8i", 0.2134, 0.4174, 0], ["Te", "4f", 0.4033, 0.4033, 0], ["Te", "8i", 0.1772, 0.6174, 0]], "relaxed_in": "rVV10", "starting_structure": "a measured one from the Crystallography Open Database", "before_relaxation": {"space_group": "P4_2/mnm", "cell": {"a": 14.672, "c": 4.601}, "sites": [["Cs", "4f", 0.1133, 0.1133, 0], ["Ag", "4g", 0.1762, 0.8238, 0], ["Ag", "8i", 0.0177, 0.3955, 0], ["Ag", "8i", 0.2142, 0.4184, 0], ["Te", "4f", 0.4003, 0.4003, 0], ["Te", "8i", 0.1721, 0.6154, 0]]}}, "values": {"volume_Å3_per_atom": 28.32, "density_g_per_cm3": 6.87, "formation_energy_eV_per_atom": -0.262, "band_gap_eV": 0.0, "magnetic_order": "none"}, "measured": ["Measured at an unlisted temperature: a = 14.672 Å and c = 4.601 Å (Li et al., Journal of Alloys and Compounds, 1995; COD 1509919). The relaxed volume is 2.9% larger. In the measured cell, the relaxed fractional coordinates put every atom within 0.08 Å of its measured place."], "notes_on_the_results": {"notes": ["Relaxed CsAg₅Te₃: space group P4_2/mnm, 36 atoms in the primitive cell, 28.32 Å³ per atom, 6.87 g/cm³", "Neighbours: Cs has 8 Te (4 at 3.88 and 4 at 3.89 Å) [CsTe₈ cube]. Ag1 has 4 Te (2 at 2.86 and 2 at 3.06 Å) and 4 Ag at 3.16 Å [AgTe₄ tetrahedron, angles 90 to 115°]. Ag2 has 3 Te (1 at 2.87 and 2 at 2.98 Å) and 8 Ag at 2.95 to 3.19 Å. Ag3 has 4 Te (1 at 2.82, 1 at 3.01 and 2 at 3.06 Å) and 5 Ag (1 at 2.95, 2 at 3.16 and 2 at 3.19 Å) [AgTe₄ tetrahedron, angles 98 to 115°]. Te1 has 4 Ag (2 at 2.82 and 2 at 2.86 Å) and 4 Cs at 3.89 Å [TeAg₄Cs₄ square antiprism]. Te2 has 7 Ag at 2.87 to 3.06 Å and 2 Cs at 3.88 Å.", "Formation energy: −0.262 eV per atom, from bcc Cs (space group Im-3m), fcc Ag (space group Fm-3m) and trigonal Te (space group P3_121).", "Magnetism: no moments. No lower state came from starting with parallel spins.", "Band gap (rVV10): none, or under 0.05 eV, as the valence and conduction bands touch or nearly do. They are at most 0.01 eV apart, and the search goes no further. The density of states at the Fermi level, averaged over about 0.1 eV, is 0.03 per eV per atom."]}, "run_times": {"this_calculation": ["The learned potential PET-MAD, first guess at the structure, which DFT may not use (36 atoms): 12 s on 4 vCPUs (AMD EPYC).", "VASP, rVV10 single point, 4 runs (36 atoms): from 7.3 min (4 k-points, spin-polarised, light settings) to 21 min (32 k-points, spin-polarised, light settings) on 32 vCPUs, summing to 55 min.", "The learned potential PET-OMat, finite-difference Hessian to precondition DFT's relaxation, 2 runs (36 atoms): 9 s each on 4 vCPUs (Intel Xeon).", "VASP, rVV10 relaxation, 2 runs (36 atoms): 18 min (12 k-points, 4 steps) and 32 min (20 k-points, 3 steps) on 32 vCPUs.", "VASP, rVV10 single point with band energies (36 atoms, 81 k-points, bands at 99 k-points): 92 min on 32 vCPUs (Intel Xeon).", "Together these used 105 vCPU-hours."]}}